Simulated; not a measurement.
{"material": "amorphous Y₀.₇Si₀.₃O₁.₄₁N₀.₁₆ on SiGe₃", "family": "amorphous insulators on silicon, germanium and other cubic channels", "design": {"channel": "SiGe3", "host": "Y", "guest": "Si", "share": 0.3, "nitrogen": 0.1}, "what": "one periodic stack of amorphous Y₀.₇Si₀.₃O₁.₄₁N₀.₁₆ and SiGe₃(001), with two interfaces", "formula": "Y35Ge64N9O85Si39", "method": "A stack is periodic, with two abrupt interfaces on SiGe₃(001), and has no native oxide, interlayer, hydrogen or fixed charge. The insulator has just enough extra anions to take the electrons of the faces' cut bonds. The channel is an unstrained, ordered cell of eight atoms, and not a random alloy. The insulator was melted and quenched between the faces by the learned potential PET-MAD, with every mass set to 25 u, under restraints that keep the channel whole, its back bonds free of anions, the anions apart and the film unpolarised. Then r²SCAN relaxed it for up to about eight steps at one k-point, with the channel's inner planes held, and lined up the two sides by the potentials at their atoms. The insulator's edges are medians over 6 cells of the glass alone, which PET-MAD quenched and r²SCAN relaxed. They are from PBE0 with 1/ε∞ of exact exchange, in one snapshot of PET-MAD's zero-point and 300 K vibrations. The channel's edges are HSE06's at r²SCAN's lattice, with the valence edge raised as spin–orbit coupling raises r²SCAN's. The code is our DFT code, but for the channel's lattice and spin–orbit shift and the glass's ε∞, which are VASP's.", "check_against_measurements": {"summary": "This method failed its check, against internal photoemission from one group on 12 channels and photoemission from seven groups on silicon. Between channels, a change in the insulator's conduction edge over the channel's valence edge was 0.68 eV off (root mean square), where 0.5 was allowed and predicting no change gives 0.70. A change of insulator was 0.69 eV off for electrons, against 0.64, and 0.87 for holes, against 0.92. Without silica, both were about twice as far off as predicting no change. Against internal photoemission, the conduction edges of insulators other than silica lay 0.5 eV too low on silicon, on average, and 0.5 eV too high on germanium. Barriers for holes were 0.7 eV too high on average, and Al₂O₃'s and HfO₂'s on silicon 0.9 to 2.3 eV too high. Nine of the alloy channels weren't compared, SiGe among them. The channel's gap, which the barrier for electrons subtracts, is unchecked, as are the density, the permittivity and the bonds.", "properties": {}}, "caveats": ["The potential feels no long-range field, and it sets where the ions near the interface end up, and so the interface's dipole. Melting eight pairs again in r²SCAN moved their mean barriers by up to 0.7 eV, and the standard errors leave that out.", "A stack has a gap if r²SCAN gives it over 0.3 eV at its one k-point. The others are averaged in, and the mean is unsound if they are the majority.", "By our own rule, a cell is partly crystallised if its cations' strongest Bragg peak is over half a perfect crystal's. Glassy ones have 0.15 to 0.4 of it, and some lie between.", "The hybrid's gaps of these glasses can miss those of real films by about 2 eV either way. Silica's is 9.9 eV against a measured 8.9 (Afanas'ev and Stesmans, 2000)."], "this_stack": {"electron_barrier_ev": 2.832, "hole_barrier_ev": 2.057, "r2scan_gap_at_one_k_point_ev": 0.679}, "mean_of_all_stacks": {"electron_barrier_ev": 2.541, "hole_barrier_ev": 2.35, "percent_with_a_gap": 90.0}, "partly_crystallised": false, "strongest_bragg_peak_of_the_cations": 0.223, "mean_atom_of_the_channel_faces": {"bonds_to_insulator_anions": 1.938, "bonds_to_insulator_cations": 0.0, "bonds_along_the_face": 0.0, "share_with_under_four_bonds": 0.062}, "largest_force_left_ev_angstrom": 0.309, "quench_ps": 13.8, "structure_from_learned_potential": {"lattice_angstrom": [[11.229, 0.0, 0.0], [0.0, 11.229, 0.0], [0.0, 0.0, 32.229]], "sites_fractional": [["Ge", 0.9895, 0.983, 0.4347], ["Ge", 0.2662, 0.2835, 0.4435], ["Ge", 0.0239, 0.527, 0.4412], ["Ge", 0.2261, 0.7493, 0.4295], ["Ge", 0.5236, 0.0162, 0.4408], ["Ge", 0.7277, 0.232, 0.4333], ["Ge", 0.4876, 0.4851, 0.4311], ["Ge", 0.7606, 0.7734, 0.4273], ["Ge", 0.3673, 0.127, 0.3992], ["Ge", 0.3698, 0.6264, 0.3913], ["Ge", 0.8733, 0.1228, 0.3922], ["Ge", 0.8733, 0.6153, 0.3922], ["Si", 0.1302, 0.3841, 0.3953], ["Si", 0.1188, 0.8804, 0.3863], ["Si", 0.6193, 0.3685, 0.3889], ["Si", 0.6218, 0.889, 0.3888], ["Si", 0.2517, 0.0029, 0.3501], ["Si", 0.2482, 0.4989, 0.3488], ["Si", 0.7514, 0.003, 0.3475], ["Si", 0.7463, 0.4944, 0.3492], ["Ge", 0.0032, 0.2552, 0.3517], ["Ge", 0.9956, 0.7471, 0.3478], ["Ge", 0.4921, 0.2438, 0.3493], ["Ge", 0.5001, 0.7528, 0.3493], ["Ge", 0.1264, 0.1236, 0.3049], ["Ge", 0.3736, 0.3764, 0.3049], ["Ge", 0.1264, 0.6236, 0.3049], ["Ge", 0.3736, 0.8764, 0.3049], ["Ge", 0.6264, 0.1236, 0.3049], ["Ge", 0.8736, 0.3764, 0.3049], ["Ge", 0.6264, 0.6236, 0.3049], ["Ge", 0.8736, 0.8764, 0.3049], ["Ge", 0.0014, 0.9986, 0.2603], ["Ge", 0.2486, 0.2514, 0.2603], ["Ge", 0.0014, 0.4986, 0.2603], ["Ge", 0.2486, 0.7514, 0.2603], ["Ge", 0.5014, 0.9986, 0.2603], ["Ge", 0.7486, 0.2514, 0.2603], ["Ge", 0.5014, 0.4986, 0.2603], ["Ge", 0.7486, 0.7514, 0.2603], ["Ge", 0.3736, 0.1236, 0.2168], ["Ge", 0.3736, 0.6236, 0.2168], ["Ge", 0.8736, 0.1236, 0.2168], ["Ge", 0.8736, 0.6236, 0.2168], ["Si", 0.1264, 0.3764, 0.2168], ["Si", 0.1264, 0.8764, 0.2168], ["Si", 0.6264, 0.3764, 0.2168], ["Si", 0.6264, 0.8764, 0.2168], ["Si", 0.2486, 0.9986, 0.1742], ["Si", 0.2486, 0.4986, 0.1742], ["Si", 0.7486, 0.9986, 0.1742], ["Si", 0.7486, 0.4986, 0.1742], ["Ge", 0.0014, 0.2514, 0.1742], ["Ge", 0.0014, 0.7514, 0.1742], ["Ge", 0.5014, 0.2514, 0.1742], ["Ge", 0.5014, 0.7514, 0.1742], ["Ge", 0.1264, 0.1236, 0.1307], ["Ge", 0.3736, 0.3764, 0.1307], ["Ge", 0.1264, 0.6236, 0.1307], ["Ge", 0.3736, 0.8764, 0.1307], ["Ge", 0.6264, 0.1236, 0.1307], ["Ge", 0.8736, 0.3764, 0.1307], ["Ge", 0.6264, 0.6236, 0.1307], ["Ge", 0.8736, 0.8764, 0.1307], ["Ge", 0.0004, 0.0035, 0.0848], ["Ge", 0.252, 0.2523, 0.0831], ["Ge", 0.0032, 0.4927, 0.085], ["Ge", 0.2538, 0.7549, 0.0866], ["Ge", 0.4945, 0.9997, 0.0828], ["Ge", 0.7625, 0.2418, 0.0862], ["Ge", 0.5057, 0.4911, 0.089], ["Ge", 0.7484, 0.7545, 0.0855], ["Ge", 0.3727, 0.1285, 0.035], ["Ge", 0.3793, 0.6149, 0.0478], ["Ge", 0.8788, 0.1201, 0.0353], ["Ge", 0.8762, 0.6243, 0.0443], ["Si", 0.1287, 0.3741, 0.0378], ["Si", 0.1456, 0.9009, 0.0446], ["Si", 0.6362, 0.37, 0.0491], ["Si", 0.6257, 0.8776, 0.04], ["Si", 0.2283, 0.0305, 0.9877], ["Si", 0.2407, 0.525, 0.0018], ["Si", 0.731, 0.0076, 0.9947], ["Si", 0.7306, 0.5093, 0.0071], ["Ge", 0.0221, 0.2365, 0.9879], ["Ge", 0.0399, 0.7431, 0.0142], ["Ge", 0.5412, 0.2369, 0.0008], ["Ge", 0.5155, 0.7204, 0.0024], ["O", 0.6386, 0.5792, 0.89], ["O", 0.7785, 0.9233, 0.8542], ["N", 0.5204, 0.324, 0.9553], ["Y", 0.6383, 0.1969, 0.7088], ["Y", 0.6644, 0.8471, 0.6953], ["O", 0.9645, 0.4546, 0.5738], ["O", 0.3019, 0.2738, 0.6513], ["O", 0.2178, 0.901, 0.643], ["O", 0.0408, 0.3473, 0.6974], ["Y", 0.895, 0.6321, 0.6103], ["O", 0.4461, 0.2513, 0.718], ["O", 0.4062, 0.3133, 0.5755], ["O", 0.815, 0.5391, 0.6602], ["O", 0.4473, 0.707, 0.9523], ["O", 0.721, 0.3763, 0.7102], ["O", 0.3259, 0.4612, 0.6989], ["O", 0.8485, 0.9384, 0.6851], ["Y", 0.6829, 0.7782, 0.8872], ["Y", 0.5447, 0.3189, 0.8215], ["O", 0.3678, 0.2646, 0.8045], ["Y", 0.3974, 0.0035, 0.889], ["Y", 0.0779, 0.2092, 0.6521], ["O", 0.0923, 0.6193, 0.6473], ["O", 0.7026, 0.4413, 0.8223], ["O", 0.3691, 0.0006, 0.8239], ["O", 0.1979, 0.8865, 0.7413], ["Si", 0.044, 0.5194, 0.5383], ["N", 0.852, 0.4533, 0.8873], ["Y", 0.8084, 0.41, 0.5286], ["Si", 0.0845, 0.0963, 0.9074], ["Y", 0.2191, 0.8779, 0.8225], ["Y", 0.1742, 0.2884, 0.8078], ["O", 0.2931, 0.0704, 0.7065], ["Y", 0.2087, 0.637, 0.5936], ["N", 0.823, 0.1457, 0.7346], ["Y", 0.503, 0.5151, 0.9338], ["Y", 0.6409, 0.6064, 0.7785], ["O", 0.9401, 0.081, 0.9009], ["O", 0.0316, 0.8179, 0.822], ["O", 0.5086, 0.9494, 0.4905], ["O", 0.0171, 0.8236, 0.6174], ["O", 0.9705, 0.5603, 0.9526], ["O", 0.0392, 0.0311, 0.4822], ["Y", 0.254, 0.7644, 0.9321], ["Y", 0.2016, 0.3507, 0.9142], ["Y", 0.607, 0.6432, 0.5273], ["O", 0.3796, 0.0922, 0.606], ["Y", 0.9047, 0.7402, 0.5098], ["O", 0.7739, 0.9443, 0.9531], ["O", 0.3368, 0.2, 0.9161], ["O", 0.5852, 0.0246, 0.6835], ["O", 0.5748, 0.8266, 0.5632], ["Si", 0.8981, 0.4412, 0.9364], ["O", 0.2948, 0.4903, 0.9562], ["O", 0.1835, 0.4579, 0.7721], ["Si", 0.7423, 0.5191, 0.7018], ["Y", 0.9016, 0.746, 0.7771], ["O", 0.7825, 0.3237, 0.4707], ["O", 0.1442, 0.9754, 0.8884], ["O", 0.2214, 0.8298, 0.5679], ["Y", 0.368, 0.449, 0.5252], ["Y", 0.442, 0.6009, 0.6676], ["O", 0.5929, 0.1516, 0.7763], ["O", 0.4342, 0.8607, 0.725], ["O", 0.4836, 0.5054, 0.7966], ["O", 0.795, 0.6131, 0.5469], ["O", 0.771, 0.6546, 0.8327], ["O", 0.2082, 0.2501, 0.4923], ["O", 0.0106, 0.7952, 0.963], ["Y", 0.0851, 0.7966, 0.6838], ["Y", 0.9602, 0.8844, 0.877], ["O", 0.2772, 0.6981, 0.7012], ["O", 0.7105, 0.739, 0.4781], ["O", 0.7616, 0.1713, 0.8453], ["O", 0.3681, 0.5529, 0.6095], ["O", 0.9091, 0.9445, 0.7631], ["Si", 0.3161, 0.7905, 0.7379], ["O", 0.0718, 0.0192, 0.5843], ["O", 0.861, 0.7324, 0.9079], ["Si", 0.322, 0.2232, 0.6023], ["N", 0.9925, 0.323, 0.9403], ["O", 0.9776, 0.2973, 0.8023], ["O", 0.1119, 0.6596, 0.4537], ["O", 0.5077, 0.7954, 0.6444], ["O", 0.5109, 0.3936, 0.6606], ["O", 0.8983, 0.1681, 0.6268], ["O", 0.8852, 0.8621, 0.4491], ["Si", 0.1366, 0.9013, 0.6009], ["O", 0.5426, 0.173, 0.8835], ["O", 0.6252, 0.5969, 0.9876], ["Y", 0.3733, 0.8344, 0.5241], ["Y", 0.5669, 0.4185, 0.5976], ["Y", 0.1372, 0.5203, 0.7098], ["Si", 0.9817, 0.6866, 0.9294], ["Y", 0.8969, 0.3318, 0.7433], ["O", 0.6193, 0.6016, 0.7055], ["O", 0.6478, 0.1095, 0.4603], ["N", 0.1244, 0.1196, 0.9609], ["O", 0.2879, 0.8405, 0.4667], ["O", 0.7874, 0.4313, 0.9699], ["O", 0.0362, 0.6616, 0.5532], ["N", 0.0507, 0.0495, 0.7007], ["O", 0.0283, 0.6806, 0.732], ["Y", 0.3989, 0.1085, 0.7683], ["Y", 0.3038, 0.5452, 0.8117], ["O", 0.7325, 0.0847, 0.5797], ["O", 0.8129, 0.5508, 0.7458], ["N", 0.7453, 0.7945, 0.6287], ["O", 0.0921, 0.7017, 0.8985], ["O", 0.5815, 0.4553, 0.5305], ["Y", 0.752, 0.0441, 0.7947], ["Y", 0.8623, 0.9514, 0.6134], ["O", 0.1857, 0.4951, 0.5432], ["O", 0.4082, 0.6486, 0.5219], ["O", 0.2092, 0.4317, 0.8573], ["O", 0.1152, 0.2067, 0.8754], ["O", 0.3008, 0.9443, 0.9563], ["Si", 0.1721, 0.0346, 0.7307], ["Si", 0.3934, 0.3415, 0.6842], ["Y", 0.9151, 0.2707, 0.8633], ["O", 0.3235, 0.8077, 0.8749], ["O", 0.5954, 0.6177, 0.6008], ["Si", 0.8166, 0.2033, 0.5867], ["O", 0.7067, 0.7943, 0.7604], ["O", 0.31, 0.7314, 0.7839], ["O", 0.4541, 0.3886, 0.8829], ["O", 0.8396, 0.8852, 0.545], ["Si", 0.9085, 0.0271, 0.7206], ["O", 0.5698, 0.9288, 0.899], ["Si", 0.7489, 0.5274, 0.8597], ["Y", 0.0798, 0.155, 0.5325], ["Y", 0.4056, 0.9759, 0.6597], ["O", 0.8993, 0.2233, 0.5455], ["Si", 0.612, 0.7615, 0.6092], ["O", 0.1821, 0.2265, 0.5889], ["Si", 0.4645, 0.2662, 0.9109], ["Y", 0.7075, 0.0665, 0.9008], ["N", 0.3818, 0.3916, 0.4575], ["O", 0.1657, 0.65, 0.9936], ["Y", 0.6821, 0.9728, 0.5277], ["N", 0.9704, 0.5006, 0.4925], ["O", 0.7343, 0.3216, 0.5896], ["O", 0.1815, 0.0984, 0.7757], ["O", 0.6426, 0.1183, 0.979]]}, "structure_after_r2scan": {"lattice_angstrom": [[11.229, 0.0, 0.0], [0.0, 11.229, 0.0], [0.0, 0.0, 32.229]], "sites_fractional": [["Ge", 0.9907, 0.9839, 0.4336], ["Ge", 0.2666, 0.2767, 0.4437], ["Ge", 0.0256, 0.5171, 0.4404], ["Ge", 0.2175, 0.7472, 0.4311], ["Ge", 0.5257, 0.0102, 0.4388], ["Ge", 0.7266, 0.2274, 0.4314], ["Ge", 0.472, 0.4675, 0.4222], ["Ge", 0.7635, 0.7756, 0.4273], ["Ge", 0.3656, 0.1203, 0.4001], ["Ge", 0.367, 0.6315, 0.3919], ["Ge", 0.8752, 0.1225, 0.3916], ["Ge", 0.8725, 0.6119, 0.3939], ["Si", 0.1331, 0.3802, 0.395], ["Si", 0.1181, 0.8777, 0.3864], ["Si", 0.6234, 0.3636, 0.3867], ["Si", 0.6252, 0.8866, 0.3876], ["Si", 0.2503, 0.0001, 0.3494], ["Si", 0.2492, 0.4979, 0.3486], ["Si", 0.7529, 0.0035, 0.3467], ["Si", 0.7471, 0.4954, 0.3484], ["Ge", 0.0042, 0.2552, 0.3506], ["Ge", 0.9938, 0.7448, 0.348], ["Ge", 0.4876, 0.2403, 0.3489], ["Ge", 0.5004, 0.7523, 0.3485], ["Ge", 0.1264, 0.1236, 0.3049], ["Ge", 0.3736, 0.3764, 0.3049], ["Ge", 0.1264, 0.6236, 0.3049], ["Ge", 0.3736, 0.8764, 0.3049], ["Ge", 0.6264, 0.1236, 0.3049], ["Ge", 0.8736, 0.3764, 0.3049], ["Ge", 0.6264, 0.6236, 0.3049], ["Ge", 0.8736, 0.8764, 0.3049], ["Ge", 0.0014, 0.9986, 0.2603], ["Ge", 0.2486, 0.2514, 0.2603], ["Ge", 0.0014, 0.4986, 0.2603], ["Ge", 0.2486, 0.7514, 0.2603], ["Ge", 0.5014, 0.9986, 0.2603], ["Ge", 0.7486, 0.2514, 0.2603], ["Ge", 0.5014, 0.4986, 0.2603], ["Ge", 0.7486, 0.7514, 0.2603], ["Ge", 0.3736, 0.1236, 0.2168], ["Ge", 0.3736, 0.6236, 0.2168], ["Ge", 0.8736, 0.1236, 0.2168], ["Ge", 0.8736, 0.6236, 0.2168], ["Si", 0.1264, 0.3764, 0.2168], ["Si", 0.1264, 0.8764, 0.2168], ["Si", 0.6264, 0.3764, 0.2168], ["Si", 0.6264, 0.8764, 0.2168], ["Si", 0.2486, 0.9986, 0.1742], ["Si", 0.2486, 0.4986, 0.1742], ["Si", 0.7486, 0.9986, 0.1742], ["Si", 0.7486, 0.4986, 0.1742], ["Ge", 0.0014, 0.2514, 0.1742], ["Ge", 0.0014, 0.7514, 0.1742], ["Ge", 0.5014, 0.2514, 0.1742], ["Ge", 0.5014, 0.7514, 0.1742], ["Ge", 0.1264, 0.1236, 0.1307], ["Ge", 0.3736, 0.3764, 0.1307], ["Ge", 0.1264, 0.6236, 0.1307], ["Ge", 0.3736, 0.8764, 0.1307], ["Ge", 0.6264, 0.1236, 0.1307], ["Ge", 0.8736, 0.3764, 0.1307], ["Ge", 0.6264, 0.6236, 0.1307], ["Ge", 0.8736, 0.8764, 0.1307], ["Ge", 0.9978, 0.007, 0.0852], ["Ge", 0.2523, 0.253, 0.0835], ["Ge", 0.0052, 0.4895, 0.0863], ["Ge", 0.2525, 0.7569, 0.0866], ["Ge", 0.4941, 0.9988, 0.0827], ["Ge", 0.76, 0.2444, 0.0868], ["Ge", 0.5017, 0.4951, 0.089], ["Ge", 0.7477, 0.7535, 0.0865], ["Ge", 0.3685, 0.1274, 0.0351], ["Ge", 0.3774, 0.6197, 0.0462], ["Ge", 0.8786, 0.1287, 0.0355], ["Ge", 0.8729, 0.6164, 0.0474], ["Si", 0.1325, 0.3775, 0.0375], ["Si", 0.1406, 0.9015, 0.0448], ["Si", 0.6321, 0.3722, 0.0501], ["Si", 0.6301, 0.8798, 0.0399], ["Si", 0.2217, 0.0291, 0.9879], ["Si", 0.2334, 0.5371, 0.0001], ["Si", 0.7279, 0.0221, 0.9964], ["Si", 0.7298, 0.5069, 0.0076], ["Ge", 0.0254, 0.2448, 0.9881], ["Ge", 0.0254, 0.745, 0.0193], ["Ge", 0.5314, 0.2454, 0.0022], ["Ge", 0.5214, 0.722, 0.0025], ["O", 0.642, 0.5816, 0.8856], ["O", 0.7822, 0.9359, 0.8503], ["N", 0.5086, 0.3322, 0.9564], ["Y", 0.6373, 0.1753, 0.709], ["Y", 0.6773, 0.8252, 0.6935], ["O", 0.9695, 0.4338, 0.5723], ["O", 0.2911, 0.2902, 0.6564], ["O", 0.2235, 0.8933, 0.6433], ["O", 0.0243, 0.3414, 0.6897], ["Y", 0.8868, 0.6079, 0.6073], ["O", 0.4496, 0.2476, 0.717], ["O", 0.4088, 0.3205, 0.582], ["O", 0.7735, 0.4971, 0.6457], ["O", 0.4555, 0.7113, 0.9523], ["O", 0.7096, 0.3541, 0.7063], ["O", 0.3264, 0.4618, 0.7131], ["O", 0.8702, 0.912, 0.6848], ["Y", 0.6781, 0.7827, 0.8747], ["Y", 0.5554, 0.3168, 0.8235], ["O", 0.3599, 0.2814, 0.8018], ["Y", 0.386, 0.0029, 0.8886], ["Y", 0.0698, 0.1998, 0.6492], ["O", 0.0577, 0.6062, 0.6468], ["O", 0.7195, 0.4335, 0.8218], ["O", 0.3648, 0.9969, 0.823], ["O", 0.2004, 0.8746, 0.7425], ["Si", 0.0515, 0.5004, 0.5378], ["N", 0.859, 0.4625, 0.8878], ["Y", 0.8124, 0.3902, 0.5274], ["Si", 0.0847, 0.1074, 0.9075], ["Y", 0.2279, 0.8554, 0.8208], ["Y", 0.1531, 0.2691, 0.8073], ["O", 0.3101, 0.0499, 0.71], ["Y", 0.1917, 0.6365, 0.5969], ["N", 0.8273, 0.1354, 0.7279], ["Y", 0.5086, 0.5224, 0.9314], ["Y", 0.6617, 0.5845, 0.7724], ["O", 0.9403, 0.091, 0.8998], ["O", 0.039, 0.819, 0.8242], ["O", 0.5114, 0.9372, 0.4872], ["O", 0.0334, 0.8147, 0.613], ["O", 0.9533, 0.577, 0.9542], ["O", 0.0456, 0.0405, 0.4792], ["Y", 0.2591, 0.7568, 0.9342], ["Y", 0.2013, 0.3725, 0.9083], ["Y", 0.6127, 0.6253, 0.5253], ["O", 0.3848, 0.1047, 0.6163], ["Y", 0.9138, 0.7181, 0.5057], ["O", 0.7733, 0.9692, 0.9538], ["O", 0.3216, 0.2133, 0.9167], ["O", 0.5877, 0.9988, 0.6883], ["O", 0.5846, 0.8144, 0.5592], ["Si", 0.8982, 0.4512, 0.9376], ["O", 0.2839, 0.5177, 0.9524], ["O", 0.136, 0.4218, 0.7667], ["Si", 0.7328, 0.4926, 0.6932], ["Y", 0.9078, 0.7536, 0.7786], ["O", 0.7746, 0.3267, 0.4675], ["O", 0.1483, 0.9919, 0.887], ["O", 0.2357, 0.8221, 0.5675], ["Y", 0.3736, 0.4354, 0.5258], ["Y", 0.4346, 0.6125, 0.6715], ["O", 0.5997, 0.1536, 0.7781], ["O", 0.4283, 0.801, 0.7173], ["O", 0.5037, 0.4901, 0.7929], ["O", 0.7999, 0.5906, 0.5412], ["O", 0.7836, 0.6493, 0.8288], ["O", 0.2211, 0.2486, 0.4946], ["O", 0.9512, 0.8026, 0.9754], ["Y", 0.0689, 0.7975, 0.6824], ["Y", 0.9648, 0.8955, 0.8769], ["O", 0.244, 0.6826, 0.6978], ["O", 0.7104, 0.7446, 0.4784], ["O", 0.7409, 0.1904, 0.8508], ["O", 0.3547, 0.5773, 0.6154], ["O", 0.9144, 0.9474, 0.764], ["Si", 0.3005, 0.7632, 0.7351], ["O", 0.0887, 0.0144, 0.5819], ["O", 0.8444, 0.7512, 0.907], ["Si", 0.323, 0.2326, 0.6089], ["N", 0.9971, 0.3376, 0.942], ["O", 0.9514, 0.2496, 0.8017], ["O", 0.0988, 0.6595, 0.4541], ["O", 0.52, 0.79, 0.6409], ["O", 0.4946, 0.4119, 0.6616], ["O", 0.8969, 0.1417, 0.6222], ["O", 0.8827, 0.8682, 0.4503], ["Si", 0.1509, 0.8969, 0.5995], ["O", 0.5259, 0.1686, 0.8872], ["O", 0.6268, 0.5967, 0.988], ["Y", 0.3829, 0.8156, 0.5223], ["Y", 0.5845, 0.4137, 0.6018], ["Y", 0.1165, 0.5153, 0.707], ["Si", 0.9533, 0.7109, 0.9363], ["Y", 0.8981, 0.3241, 0.7397], ["O", 0.625, 0.5912, 0.7018], ["O", 0.6479, 0.1048, 0.4577], ["N", 0.1192, 0.1209, 0.9618], ["O", 0.2777, 0.8345, 0.4694], ["O", 0.783, 0.4309, 0.969], ["O", 0.0339, 0.6434, 0.5517], ["N", 0.0604, 0.0395, 0.6999], ["O", 0.0193, 0.6813, 0.7317], ["Y", 0.3984, 0.1172, 0.7701], ["Y", 0.3118, 0.4924, 0.7929], ["O", 0.737, 0.0563, 0.5733], ["O", 0.824, 0.5206, 0.733], ["N", 0.7553, 0.7751, 0.6255], ["O", 0.0734, 0.7431, 0.9111], ["O", 0.5826, 0.439, 0.5327], ["Y", 0.7804, 0.076, 0.7963], ["Y", 0.8712, 0.9304, 0.6078], ["O", 0.1934, 0.4878, 0.546], ["O", 0.4184, 0.6307, 0.5143], ["O", 0.2076, 0.4347, 0.8487], ["O", 0.109, 0.2217, 0.8763], ["O", 0.2939, 0.9425, 0.9564], ["Si", 0.181, 0.0228, 0.7302], ["Si", 0.3901, 0.3498, 0.689], ["Y", 0.9045, 0.2759, 0.8656], ["O", 0.3206, 0.807, 0.877], ["O", 0.596, 0.6104, 0.5952], ["Si", 0.815, 0.1773, 0.5822], ["O", 0.7172, 0.769, 0.7571], ["O", 0.2983, 0.699, 0.7804], ["O", 0.4522, 0.3906, 0.8827], ["O", 0.8554, 0.8609, 0.5427], ["Si", 0.916, 0.0161, 0.7186], ["O", 0.5643, 0.9244, 0.8945], ["Si", 0.7571, 0.5289, 0.858], ["Y", 0.0878, 0.1525, 0.5324], ["Y", 0.412, 0.9604, 0.6601], ["O", 0.9, 0.204, 0.5419], ["Si", 0.6192, 0.7512, 0.6057], ["O", 0.1867, 0.2264, 0.5912], ["Si", 0.4532, 0.2704, 0.9125], ["Y", 0.6943, 0.0648, 0.9008], ["N", 0.384, 0.3846, 0.4562], ["O", 0.1517, 0.659, 0.9947], ["Y", 0.6966, 0.943, 0.52], ["N", 0.9839, 0.4746, 0.4916], ["O", 0.7318, 0.2936, 0.5863], ["O", 0.1843, 0.0947, 0.7739], ["O", 0.6309, 0.1263, 0.9822]]}, "definitions": "The barrier for holes is the channel's valence edge less the insulator's, and that for electrons is the insulator's conduction edge less the channel's. By our own rule, the glass's valence edge passes over one filled level for every 20 anions, which in oxides usually puts it 0.2 to 0.7 eV under the highest, and with nitrogen can put it further. Its conduction edge passes over up to as many empty levels that are spread over fewer than ten atoms.", "run_times": ["r²SCAN and HSE06 on the channel's crystal in our DFT code (8 atoms): 227 s on 16 vCPUs (AMD EPYC).", "melt, quench and vibrations of the glass with PET-MAD, 6 runs (103 atoms): 1,673 to 2,345 s each on 4 vCPUs (AMD EPYC).", "r²SCAN relaxation of the glass in our DFT code, 6 runs (103 atoms): 147 to 451 s each on 16 vCPUs (AMD EPYC, Intel Xeon).", "levels of the glass in our DFT code, once with HSE06 and twice with dielectric-dependent PBE0, 6 runs (103 atoms): 207 to 325 s each on 16 vCPUs (AMD EPYC, Intel Xeon).", "melt and quench of the insulator on the channel with PET-MAD, 10 runs (232 atoms): 556 to 2,090 s each on 16 vCPUs (AMD EPYC, Intel Xeon).", "r²SCAN relaxation of the stack in our DFT code, 10 runs (232 atoms): 200 to 731 s each on 16 vCPUs (AMD EPYC, Intel Xeon)."]}